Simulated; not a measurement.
{"material": "amorphous SiO₂/largely crystalline HfO₂ with an oxide layer of 50% Nb and 50% Sn", "family": "dipole layers between amorphous silica and largely crystalline hafnia", "design": {"dopant": "Sn", "codopant": "Nb", "share": 50}, "added_cations_1e14_per_cm2": {"Nb": 3.63, "Sn": 3.63}, "method": "Learned potentials made this structure. NEP89 quenched the two films, and PET-MAD relaxed them, and then, with every mass set to 25 u, melted the middle of the stack at 5000 K, held it at 3200 K for 4.5 ps, cooled it to 1400 K in 9 ps and then to 100 K, and relaxed it. r²SCAN at 500 eV (PAW, Γ point, dipole correction) then relaxed it for up to 12 steps, towards 0.12 eV/Å. Atoms tagged 0 stayed where the potentials put them, and those tagged 2 moved as one body. The undoped stacks' and crystalline oxides' values were calculated beforehand in the DFT code, with the same PAW files. A threshold shift is the vacuum step of a blank, which is the same stack with a layer of HfO₂, less this stack's.", "check_against_measurements": "This method missed its check: for six elements, differences between mean shifts were 0.32 V off, where 0.25 was allowed and predicting no change gives 0.44. That supports a large change's direction, and not its size. The other quantities are unchecked. No measured shift was compared for Nb. No measured shift was compared for Sn.", "limits": "There is no silicon channel, gate metal or fixed charge, and the layer was put at the interface by hand. The potentials have no explicit long-range electrostatics. PET-MAD's energies favour large dipoles more than r²SCAN's do, so it probably exaggerates differences between layers. The slab's free faces can set its gap. The melt's height is fixed by an assumed volume for each oxide, which the added thickness mostly repeats.", "note": "This is one small glass. Its step scatters from glass to glass by 0.6 to 1.2 V, depending on the layer, so only the mean of many is a prediction. A state's shares are as the DFT code divides it among the atoms, and another division would give other shares.", "zero_of_the_shifts": "The blank only adds HfO₂ to HfO₂, which should shift nothing, yet its vacuum step lies 0.26 ± 0.05 V from that of the stack with no layer, for an unknown cause. So the zero of these shifts is unsure by about that much, and those from the blank were mostly more negative than the measured ones. This layer's mean shift is negative from the blank and positive from the stack with no layer, so the calculation doesn't show which way it moves a threshold.", "threshold_shift_of_all_cells_V": {"mean": -0.095, "standard_error": 0.073, "cells": 119, "mean_from_the_stack_with_no_layer": 0.182}, "r2SCAN": {"vacuum_step_hafnia_less_silica_eV": -2.483, "slab_gap_eV": 2.978, "highest_filled_state_shares": {"Si": 0.01, "O": 0.96, "Hf": 0.01, "Nb": 0.02, "Sn": 0.0}, "lowest_empty_state_shares": {"Si": 0.0, "O": 0.32, "Hf": 0.07, "Nb": 0.6, "Sn": 0.01}, "threshold_shift_V": 0.65, "largest_force_left_eV_per_angstrom": 0.079, "dopants": {"Nb": {"effective_coordination_number": 4.84, "oxygen_bond_angstrom": 1.931, "share_of_its_oxygens_on_Si": 0.16, "share_of_its_oxygens_on_Hf": 0.53}, "Sn": {"effective_coordination_number": 5.42, "oxygen_bond_angstrom": 2.062, "share_of_its_oxygens_on_Si": 0.22, "share_of_its_oxygens_on_Hf": 0.44}}, "Si_O_Si_bridges": 44, "oxygens_on_one_Si": 8, "O_O_bonds": 0}, "structure_from_the_learned_potentials": {"cell_angstrom": [10.5, 10.5, 30.0], "elements": "Si O O O O Si O Si O O O O O O O O Si O O O O Si Si O Si Si Si Si O O O O O O O O O Si O O O Si Si O O O Si O Si Si Si Si O O Si O O O O O O O Si Si O O Si Si O Si O O Hf O O O Hf O O Hf O Hf Hf Hf O O O Hf Hf Hf O O O O O O O O O O O Hf O Hf Hf O O O Hf Hf O Hf O Hf O O O O O Hf Hf O O O O O Hf O O O O Hf Hf O Hf O O O O O O O Hf Hf O O Nb Sn O O Nb O Nb O O Sn O O Nb O O O O Sn O O O O O Sn", "tags": "11111001100110100000000001110111011111111100100110011011011010110000000121211111112121121212121212212222112111111121222221222111221221112222122211111111111111111111111111", "positions_angstrom": [[1.407, 9.387, 11.636], [6.0, 3.495, 11.34], [7.838, 9.837, 12.97], [1.758, 7.784, 11.618], [3.914, 0.232, 10.333], [8.188, 0.898, 7.009], [1.486, 5.811, 5.36], [3.435, 0.883, 11.728], [10.33, 6.169, 12.338], [5.612, 6.841, 7.357], [10.018, 4.666, 8.619], [8.311, 3.26, 10.131], [6.431, 4.399, 18.961], [2.063, 1.444, 7.98], [8.745, 9.174, 10.544], [3.98, 1.221, 6.031], [5.26, 0.381, 6.602], [0.76, 6.857, 7.675], [5.217, 0.581, 8.203], [10.128, 4.132, 6.113], [8.543, 2.496, 7.336], [6.962, 6.324, 8.155], [1.515, 7.2, 6.269], [6.756, 0.891, 6.197], [4.861, 9.972, 9.311], [1.25, 6.219, 11.559], [9.578, 2.378, 10.633], [0.423, 3.641, 15.006], [9.312, 0.175, 6.035], [2.879, 6.52, 17.081], [8.046, 5.002, 12.016], [6.407, 4.635, 15.294], [3.102, 7.544, 6.483], [9.022, 1.149, 11.524], [4.802, 1.296, 12.463], [2.546, 2.248, 11.565], [6.237, 9.424, 9.952], [1.576, 3.36, 12.255], [1.322, 10.203, 10.199], [10.381, 1.748, 9.364], [6.77, 5.437, 9.58], [5.543, 2.721, 12.707], [1.259, 4.335, 6.073], [4.125, 8.691, 8.618], [1.335, 5.87, 9.977], [7.865, 5.227, 7.29], [2.407, 1.551, 6.35], [8.321, 6.562, 14.093], [9.088, 5.494, 13.168], [0.943, 5.465, 8.496], [9.067, 4.085, 7.368], [7.708, 9.165, 9.319], [1.376, 3.023, 13.831], [0.387, 9.993, 7.899], [9.016, 10.068, 11.869], [5.175, 6.254, 12.653], [1.448, 0.438, 5.654], [0.156, 2.525, 16.142], [4.468, 3.624, 13.539], [7.754, 7.709, 8.588], [0.133, 3.267, 11.49], [8.077, 10.421, 8.354], [7.259, 4.365, 10.75], [1.897, 6.22, 15.761], [0.643, 8.482, 5.717], [5.111, 9.277, 6.278], [0.287, 9.986, 6.276], [4.492, 8.036, 7.161], [2.027, 2.975, 5.616], [0.948, 0.635, 8.9], [1.867, 4.512, 7.576], [2.101, 4.914, 12.125], [8.512, 9.8, 23.101], [6.787, 2.394, 13.669], [4.632, 9.794, 24.588], [6.107, 2.772, 20.73], [2.307, 2.882, 19.389], [6.148, 6.731, 17.74], [8.957, 1.15, 19.003], [2.322, 6.24, 19.156], [5.801, 9.357, 18.109], [4.8, 8.152, 20.569], [0.678, 1.039, 24.198], [4.676, 7.873, 17.054], [7.397, 1.052, 22.818], [6.064, 6.48, 20.416], [9.338, 9.023, 15.082], [5.929, 1.046, 24.212], [7.652, 6.178, 19.017], [3.27, 6.285, 23.107], [6.124, 9.729, 20.666], [1.823, 9.787, 24.626], [8.678, 6.642, 17.099], [4.632, 6.288, 24.589], [3.546, 6.315, 20.933], [1.824, 6.284, 24.626], [1.14, 4.52, 18.961], [7.077, 6.3, 24.64], [1.827, 2.785, 24.625], [3.601, 9.837, 21.006], [4.682, 4.544, 22.624], [0.68, 8.037, 24.203], [4.678, 1.042, 22.626], [0.679, 4.537, 24.202], [1.961, 9.919, 18.522], [0.54, 10.092, 17.105], [4.635, 2.796, 24.581], [0.747, 7.917, 18.567], [10.233, 4.602, 20.515], [10.306, 1.042, 20.541], [0.855, 9.761, 20.334], [4.904, 0.98, 20.552], [8.477, 8.073, 19.257], [10.121, 8.049, 20.475], [9.925, 1.051, 22.614], [8.763, 2.781, 20.913], [9.929, 8.045, 22.619], [4.682, 8.036, 22.629], [9.882, 9.8, 24.572], [5.928, 4.547, 24.214], [8.515, 6.3, 23.107], [8.475, 9.826, 17.292], [7.4, 8.048, 22.822], [7.078, 2.798, 24.634], [7.074, 9.798, 24.631], [8.859, 9.912, 20.943], [5.014, 4.633, 20.493], [3.531, 8.046, 18.953], [2.151, 1.037, 22.81], [9.883, 6.295, 24.58], [0.86, 2.825, 20.843], [8.513, 2.801, 23.103], [3.268, 9.788, 23.109], [3.569, 2.73, 20.969], [7.595, 9.923, 19.173], [0.812, 7.372, 15.703], [9.926, 4.548, 22.618], [2.155, 8.035, 22.817], [7.4, 4.554, 22.823], [2.151, 4.536, 22.812], [1.122, 1.301, 18.848], [9.885, 2.796, 24.575], [5.931, 8.044, 24.216], [3.268, 2.788, 23.104], [3.538, 9.81, 16.929], [8.412, 1.156, 15.269], [7.54, 2.888, 19.301], [9.556, 1.123, 16.943], [5.049, 6.728, 15.442], [6.098, 0.361, 15.77], [5.004, 0.571, 17.269], [3.629, 1.058, 18.891], [4.527, 5.48, 14.027], [0.849, 6.389, 20.634], [5.011, 2.38, 16.736], [6.755, 2.641, 15.615], [3.622, 4.543, 19.072], [2.776, 6.184, 14.402], [7.745, 9.836, 14.866], [9.65, 4.314, 14.2], [6.318, 1.171, 18.882], [6.669, 8.448, 15.608], [10.481, 9.6, 12.38], [9.984, 8.252, 16.845], [1.218, 4.758, 15.883], [8.86, 4.455, 19.037], [2.569, 10.206, 12.449], [8.824, 6.226, 20.926], [7.888, 2.629, 17.318], [7.171, 6.461, 15.705]]}, "structure_after_r2SCAN": {"cell_angstrom": [10.5, 10.5, 30.0], "elements": "Si O O O O Si O Si O O O O O O O O Si O O O O Si Si O Si Si Si Si O O O O O O O O O Si O O O Si Si O O O Si O Si Si Si Si O O Si O O O O O O O Si Si O O Si Si O Si O O Hf O O O Hf O O Hf O Hf Hf Hf O O O Hf Hf Hf O O O O O O O O O O O Hf O Hf Hf O O O Hf Hf O Hf O Hf O O O O O Hf Hf O O O O O Hf O O O O Hf Hf O Hf O O O O O O O Hf Hf O O Nb Sn O O Nb O Nb O O Sn O O Nb O O O O Sn O O O O O Sn", "tags": "11111001100110100000000001110111011111111100100110011011011010110000000121211111112121121212121212212222112111111121222221222111221221112222122211111111111111111111111111", "positions_angstrom": [[1.48, 9.465, 11.631], [6.013, 3.59, 11.294], [7.914, 10.044, 12.929], [1.887, 7.882, 11.561], [3.998, 0.274, 10.391], [8.188, 0.898, 7.009], [1.486, 5.811, 5.36], [3.476, 0.989, 11.738], [10.398, 6.316, 12.155], [5.612, 6.841, 7.357], [10.018, 4.666, 8.619], [8.347, 3.325, 10.157], [6.861, 4.991, 18.732], [2.063, 1.444, 7.98], [8.757, 9.203, 10.531], [3.98, 1.221, 6.031], [5.26, 0.381, 6.602], [0.76, 6.857, 7.675], [5.217, 0.581, 8.203], [10.128, 4.132, 6.113], [8.543, 2.496, 7.336], [6.962, 6.324, 8.155], [1.515, 7.2, 6.269], [6.756, 0.891, 6.197], [4.861, 9.972, 9.311], [1.362, 6.332, 11.476], [9.643, 2.461, 10.601], [0.616, 4.107, 14.926], [9.312, 0.175, 6.035], [3.248, 7.023, 16.813], [8.079, 5.109, 12.015], [6.704, 5.082, 15.08], [3.102, 7.544, 6.483], [9.146, 1.217, 11.496], [4.784, 1.484, 12.541], [2.581, 2.351, 11.546], [6.238, 9.414, 9.947], [1.626, 3.494, 12.202], [1.391, 10.258, 10.194], [10.409, 1.789, 9.336], [6.785, 5.475, 9.58], [5.564, 2.9, 12.694], [1.259, 4.335, 6.073], [4.125, 8.691, 8.618], [1.437, 5.907, 9.928], [7.865, 5.227, 7.29], [2.407, 1.551, 6.35], [8.498, 6.962, 13.858], [9.168, 5.744, 13.04], [0.943, 5.465, 8.496], [9.067, 4.085, 7.368], [7.706, 9.166, 9.309], [1.427, 3.254, 13.798], [0.387, 9.993, 7.899], [9.091, 10.137, 11.8], [5.431, 6.42, 12.385], [1.448, 0.438, 5.654], [0.443, 3.156, 16.224], [4.634, 3.92, 13.557], [7.754, 7.709, 8.588], [0.188, 3.38, 11.443], [8.077, 10.421, 8.354], [7.297, 4.441, 10.747], [2.244, 6.727, 15.498], [0.643, 8.482, 5.717], [5.111, 9.277, 6.278], [0.287, 9.986, 6.276], [4.492, 8.036, 7.161], [2.027, 2.975, 5.616], [0.948, 0.635, 8.9], [1.867, 4.512, 7.576], [2.172, 5.038, 12.098], [9.034, 10.426, 22.853], [6.88, 2.574, 13.573], [5.153, 10.419, 24.34], [6.612, 3.369, 20.492], [2.754, 3.463, 19.16], [6.495, 7.184, 17.47], [9.386, 1.734, 18.785], [2.762, 6.807, 18.924], [6.089, 9.739, 18.226], [5.274, 8.835, 20.213], [1.199, 1.665, 23.95], [5.059, 8.396, 16.79], [7.919, 1.677, 22.57], [6.517, 7.12, 20.137], [9.616, 9.456, 14.91], [6.45, 1.672, 23.964], [8.069, 6.763, 18.76], [3.791, 6.91, 22.859], [6.626, 10.404, 20.582], [2.344, 10.412, 24.378], [9.021, 7.198, 16.856], [5.153, 6.914, 24.341], [4.036, 6.925, 20.671], [2.346, 6.91, 24.378], [1.571, 5.093, 18.719], [7.598, 6.926, 24.392], [2.348, 3.411, 24.377], [4.077, 10.456, 20.749], [5.203, 5.17, 22.376], [1.201, 8.663, 23.955], [5.199, 1.667, 22.378], [1.2, 5.162, 23.954], [2.361, 10.43, 18.279], [0.892, 10.624, 16.902], [5.156, 3.422, 24.333], [1.118, 8.458, 18.313], [10.69, 5.186, 20.262], [10.787, 1.629, 20.286], [1.311, 10.306, 20.089], [5.382, 1.598, 20.339], [8.904, 8.649, 19.033], [10.569, 8.614, 20.235], [10.446, 1.677, 22.366], [9.267, 3.382, 20.668], [10.45, 8.671, 22.371], [5.203, 8.662, 22.381], [10.403, 10.426, 24.324], [6.45, 5.172, 23.966], [9.036, 6.926, 22.859], [8.792, 10.387, 17.095], [7.921, 8.674, 22.574], [7.599, 3.423, 24.386], [7.596, 10.423, 24.383], [9.349, 10.507, 20.705], [5.457, 5.274, 20.24], [3.824, 8.633, 18.708], [2.672, 1.662, 22.562], [10.405, 6.92, 24.332], [1.344, 3.418, 20.612], [9.034, 3.426, 22.855], [3.789, 10.413, 22.861], [4.065, 3.369, 20.724], [8.01, 10.478, 19.029], [1.225, 7.945, 15.451], [10.448, 5.174, 22.37], [2.677, 8.661, 22.569], [7.921, 5.179, 22.575], [2.673, 5.162, 22.564], [1.597, 1.846, 18.646], [10.407, 3.422, 24.326], [6.452, 8.67, 23.968], [3.789, 3.414, 22.856], [3.968, 10.354, 16.734], [8.818, 1.663, 15.03], [7.996, 3.485, 19.076], [9.894, 1.619, 16.735], [5.382, 7.235, 15.153], [6.557, 0.895, 15.773], [5.356, 1.172, 17.153], [4.068, 1.662, 18.707], [4.846, 5.819, 13.86], [1.319, 6.974, 20.406], [5.272, 2.892, 16.506], [7.104, 3.131, 15.422], [4.066, 5.136, 18.825], [3.116, 6.606, 14.148], [8.034, 10.325, 14.78], [9.749, 4.67, 14.184], [6.736, 1.707, 18.661], [6.929, 8.978, 15.579], [10.531, 9.624, 12.332], [10.378, 8.761, 16.615], [1.468, 5.312, 15.603], [9.286, 5.043, 18.796], [2.592, 10.328, 12.471], [9.299, 6.818, 20.676], [8.211, 3.19, 17.107], [7.443, 6.956, 15.506]]}, "run_times": ["melt and quench of 2 cells with the learned potential PET-MAD, 64 runs (170 atoms): 2,131 to 8,545 s each on 4 vCPUs (AMD EPYC, Intel Xeon).", "r²SCAN relaxation, 128 runs (170 atoms): 104 to 881 s each on 16 vCPUs (AMD EPYC, Intel Xeon).", "HSE06 single point, 3 runs (170 atoms): 659 to 1,040 s each on 16 vCPUs (AMD EPYC, Intel Xeon)."]}